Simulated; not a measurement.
{"formula": "Ti4SnP2S", "space_group": "P-6m2", "property": "orbital make-up of the electronic states", "method": {"name": "r²SCAN, with Löwdin's projections of the states", "program": "our DFT code", "known_error": "In our tests on 61 crystals, our DFT code and VASP agreed within 0.05 eV on a centre and 1 point on a share nine times in ten, but another choice of orbitals often changes a share by 10 to 60% of itself, and typically moves a centre by 0.1 eV, or by 0.3 for an early metal's d and 0.7 for a metal's p."}, "notes": ["Our DFT code projects the states on free atoms' orbitals, made orthogonal by Löwdin's method, and our own script averages over energy, so counts and shares are approximate.", "A shell's centre is the mean energy of the middle 80% of its filled states, over all its element's atoms, and its marks are the means around their 10% and 90% points. Its count includes its share of the bonds, so a formally empty shell has one too.", "Energies are from the Fermi level, and states are counted down to −17 eV. A shell may have gaps between its marks, so its centre is a mean and needn't be a level. Weight in a distant band can pull a mark far out, and the centre too.", "Densities of states are of both spins, and are converged to about 5%, except beside narrow peaks and in dips. Those at the Fermi level are averaged over about 0.1 eV, so beside a steep edge they take in its tail.", "The rest of the states lies in shells that aren't named, such as most elements' outer s, or in no orbital, as between the atoms. Most metals' empty p shells aren't projected on, so their neighbours' counts and shares take in part of that weight.", "These states are calculated without spin–orbit coupling, which would split Sn 5p."], "values": {"filled_shells": {"Ti 3d": {"electrons_per_atom": 3.0, "centre_eV": -2.54, "lower_mark_eV": -6.6, "upper_mark_eV": -0.3}, "Sn 5s": {"electrons_per_atom": 1.5, "centre_eV": -7.62, "lower_mark_eV": -9.5, "upper_mark_eV": -4.4}, "Sn 5p": {"electrons_per_atom": 2.9, "centre_eV": -2.78, "lower_mark_eV": -6.4, "upper_mark_eV": -1.0}, "P 3p": {"electrons_per_atom": 3.8, "centre_eV": -4.28, "lower_mark_eV": -6.0, "upper_mark_eV": -3.0}, "S 3p": {"electrons_per_atom": 4.7, "centre_eV": -5.25, "lower_mark_eV": -6.7, "upper_mark_eV": -3.6}}, "states_at_the_fermi_level_per_eV_per_atom": 0.65, "mean_states_per_eV_per_atom_in_ranges_from_the_fermi_level": {"−1.5 to 0 eV": 0.46, "−0.3 to 0 eV": 0.72, "0 to 0.3 eV": 0.62, "0 to 1.5 eV": 1.06}, "shares_at_the_fermi_level_percent": {"Ti 3d": 83, "Sn 5p": 9, "P 3p": 2, "S 3p": 1, "the rest": 4}, "states_at_the_fermi_level_per_eV_per_atom_of_its_element": {"Ti 3d": 1.09, "Sn 5s": 0.021, "Sn 5p": 0.47, "P 3p": 0.057, "S 3p": 0.057}}, "structure": {"cell": {"a": 3.506, "c": 12.573}, "sites": [["Ti", "2g", 0, 0, 0.3735], ["Ti", "2h", "1/3", "2/3", 0.1668], ["Sn", "1a", 0, 0, 0], ["P", "2i", "2/3", "1/3", 0.2672], ["S", "1d", "1/3", "2/3", 0.5]], "relaxed_in": "r²SCAN", "starting_structure": "a calculated one from the Open Quantum Materials Database"}, "ground_state": {"method": "r²SCAN", "program": "our DFT code", "energy_above_hull_meV_per_atom": 54, "magnetic_order": "none"}, "notes_on_the_results": {"notes": ["Within 1.5 eV of the Fermi level the density of states, per eV and atom and averaged over about 0.1 eV, is highest (2.11) at +1.45 eV. Within 1.5 eV of the Fermi level it is lowest (0.31) at −0.45 eV."]}, "run_times": {"this_property": ["Our DFT code, r²SCAN single point with density of states (8 atoms, 432 k-points, 2,904-point k-mesh for the density of states): 1.8 min on 4 vCPUs (Intel Xeon)."]}}